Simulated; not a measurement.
{"material": "amorphous Si₂₉Te₇₁ oxide", "family": "optical oxide films and glasses", "design": {"base": "Te", "second": "Si", "second_percent": 29, "third": null, "third_percent": 0, "fourth": null, "fourth_percent": 0}, "nominal_atomic_percent": {"O": 66.67, "Si": 9.67, "Te": 23.67}, "method": "One cell of this glass, which learned potentials quenched from the melt and DFT then relaxed. One cell's values scatter about the glass's. Springs kept the hot anions from pairing. So fast a quench leaves more disorder than a real glass has, and the composition may really crystallise or unmix. VASP then calculated the cells in r²SCAN+rVV10 at one k-point, without spin. A cell counts as relaxed if no force is over 0.15 eV/Å. A learned potential proposes how the ions follow a strain or a field, and directions in which it slides are pinned. That can leave one cell's modulus a fifth too high. The moduli are Voigt's averages, an upper bound. Neighbours are counted within 1.32 times the cation's usual distance to its three nearest anions, and their means are over the cations. The mean bond length averages each kind of bond's median. The formation energy is from the elements' crystals and molecules, whose runs had their own cutoff and k-meshes, with no correction. The electrons' responses are plain r²SCAN's. The spectrum is of independent electrons on a finer mesh, with the empty bands raised by HSE06's shift. Tauc's line is fitted where α is 30,000 to 200,000 per cm, and no gap is given where it ends well below the cells' lowest transitions. The index is at 633 nm, from ε∞ in a finite field, with that spectrum's dispersion.", "check_against_measurements": {"summary": "Against measurements on dense films and bulk glasses of oxides and oxynitrides, this method's mean error, and its root-mean-square error in a change, were: density 1% low and 5% (45 cases); Young's modulus 18% low and 21% (29 cases); index 1% high and 3% (34 cases); dielectric constant κ 3% low and 37% (76 cases); Tauc gap 13% low and 23% (31 cases, and 1 with no value). Over amorphous materials of all sorts, they were 1% high and 2% for 50 bond lengths, and 1% high and 13% for 53 coordination numbers. No formation energy or thermal conductivity was compared.", "properties": {"density": {"bar": "met", "least_change_taken_as_resolved": "12%"}, "Young's modulus": {"bar": "missed, with an error in a change of 21% (23% among films), against a bar of 11% and 64% for predicting no change", "least_change_taken_as_resolved": "26%"}, "refractive index": {"bar": "missed, with an error in a change of 4.1% among films, against a bar of 3.5% and 19% for predicting no change", "least_change_taken_as_resolved": "7%"}, "dielectric constant κ": {"bar": "missed, with an error in a change of 37% (45% among films), against a bar of 15% and 90% for predicting no change", "least_change_taken_as_resolved": "57%"}, "Tauc gap": {"bar": "missed, with an error in a change of 23%, against a bar of 9% and 39% for predicting no change", "least_change_taken_as_resolved": "26%"}, "mean bond length": {"bar": "missed, with an error in a change of 2.7% among films, against a bar of 2% and 22% for predicting no change", "least_change_taken_as_resolved": "4%"}, "mean coordination number": {"bar": "missed, with an error in a change of 13% (15% among films), against a bar of 10% and 69% for predicting no change", "least_change_taken_as_resolved": "17%"}}}, "atoms_in_the_cell": {"O": 68, "Si": 10, "Te": 24}, "density_g_per_cm3": 4.893, "youngs_modulus_gpa": 52.082, "mean_coordination": 4.088, "mean_bond_length_angstrom": 1.861, "formation_energy_ev_per_atom": -1.612, "static_dielectric_constant": 13.537, "refractive_index": 2.019, "tauc_gap_ev": 3.463, "bulk_modulus_gpa": 28.855, "shear_modulus_gpa": 21.716, "electronic_dielectric_constant": 3.875, "hse06_gap_between_levels_at_gamma_ev": 3.48, "failures": [], "structure_from_the_learned_potential": {"cubic_cell_side_angstrom": 11.252, "positions_angstrom": {"O": [[4.071, 5.345, 9.212], [1.622, 4.177, 8.956], [0.517, 10.925, 10.394], [9.879, 10.9, 1.184], [1.41, 7.558, 7.562], [10.901, 10.232, 8.103], [10.866, 10.134, 3.815], [5.447, 8.874, 10.849], [10.205, 1.509, 3.57], [1.094, 1.089, 7.783], [9.61, 1.164, 7.324], [10.58, 3.841, 7.38], [7.057, 6.807, 4.831], [10.783, 3.809, 10.474], [6.739, 3.377, 9.359], [3.367, 2.081, 4.498], [8.316, 9.698, 7.611], [0.101, 2.011, 0.662], [5.161, 9.079, 3.916], [2.906, 6.856, 5.247], [4.877, 5.977, 3.632], [7.26, 5.275, 2.663], [7.979, 2.793, 3.178], [2.608, 6.779, 2.606], [10.0, 7.992, 1.642], [2.579, 10.103, 8.018], [5.883, 2.514, 6.75], [8.022, 7.996, 10.801], [3.903, 6.82, 0.1], [2.702, 4.557, 3.962], [3.033, 9.997, 0.057], [1.363, 0.898, 3.382], [5.223, 0.3, 10.571], [2.023, 10.721, 5.398], [9.064, 11.152, 9.875], [10.171, 3.686, 2.08], [6.412, 4.23, 4.883], [3.421, 1.04, 1.122], [4.387, 3.417, 11.159], [0.443, 5.765, 5.934], [6.551, 5.492, 7.596], [5.67, 7.871, 6.869], [9.84, 7.868, 8.68], [3.617, 1.184, 7.248], [2.871, 0.901, 9.738], [1.6, 6.659, 10.001], [10.336, 6.426, 10.873], [6.712, 7.71, 2.063], [7.875, 10.156, 3.176], [10.038, 3.936, 4.688], [5.349, 2.842, 2.408], [8.845, 5.034, 9.047], [1.083, 3.198, 5.494], [6.391, 5.496, 0.121], [7.347, 10.899, 0.514], [8.731, 5.431, 6.38], [5.386, 10.337, 8.207], [8.557, 4.252, 0.329], [2.368, 9.712, 2.881], [3.475, 3.92, 6.399], [1.316, 8.265, 1.029], [8.843, 1.911, 0.287], [9.097, 10.823, 5.43], [3.767, 8.051, 8.827], [6.492, 10.528, 5.692], [8.008, 1.859, 5.54], [10.208, 8.471, 6.178], [0.045, 7.25, 3.747]], "Si": [[2.649, 3.379, 5.094], [3.656, 0.197, 10.962], [11.107, 4.238, 5.882], [9.825, 9.116, 7.636], [3.304, 6.064, 3.891], [6.396, 5.588, 3.974], [8.775, 0.29, 0.168], [9.586, 3.005, 3.438], [9.957, 3.156, 0.515], [2.501, 0.445, 8.2]], "Te": [[5.041, 7.009, 9.854], [6.549, 2.369, 4.421], [6.773, 3.506, 11.222], [1.941, 8.533, 9.096], [1.089, 7.554, 5.612], [7.498, 6.947, 6.693], [3.709, 2.933, 1.594], [10.718, 0.807, 8.893], [0.252, 6.844, 1.927], [5.014, 9.603, 6.49], [3.029, 0.036, 3.936], [0.046, 0.535, 4.827], [4.382, 2.9, 7.741], [0.466, 0.188, 0.954], [9.885, 8.255, 10.655], [9.236, 9.243, 4.326], [10.849, 5.122, 9.05], [6.464, 10.19, 9.977], [7.997, 4.086, 7.64], [2.556, 5.054, 10.349], [7.862, 6.349, 1.142], [7.864, 0.321, 6.884], [3.167, 8.536, 1.562], [6.214, 9.522, 2.457]]}}, "structure_relaxed_by_dft": {"cubic_cell_side_angstrom": 11.457, "positions_angstrom": {"O": [[4.304, 5.435, 9.595], [2.623, 3.495, 8.912], [0.466, 11.084, 10.627], [10.027, 11.24, 1.219], [1.411, 7.935, 7.642], [11.09, 10.425, 8.345], [10.914, 10.324, 3.963], [5.64, 9.127, 11.027], [10.409, 1.612, 3.709], [1.07, 1.079, 8.063], [9.753, 1.11, 7.537], [10.475, 3.901, 7.282], [7.135, 6.805, 4.868], [11.122, 4.025, 10.707], [7.046, 3.409, 9.627], [3.155, 2.098, 4.464], [8.486, 10.006, 7.805], [0.1, 2.058, 0.536], [5.331, 9.329, 3.998], [2.815, 6.995, 5.293], [4.86, 5.974, 3.894], [7.123, 5.363, 2.648], [8.202, 2.928, 3.309], [2.72, 6.889, 2.633], [10.406, 8.038, 1.558], [2.628, 10.399, 8.388], [5.672, 2.174, 6.377], [8.255, 8.132, 11.193], [3.838, 7.174, 0.061], [2.592, 4.665, 4.033], [3.123, 10.149, 0.1], [1.258, 0.764, 3.428], [5.21, 0.32, 10.691], [1.927, 10.883, 5.471], [9.251, 11.319, 10.122], [10.425, 3.684, 2.064], [6.555, 4.219, 4.973], [3.576, 0.987, 1.263], [4.53, 3.35, 11.448], [0.415, 5.866, 6.098], [6.776, 5.731, 7.684], [5.665, 8.018, 6.8], [9.949, 8.112, 8.922], [3.647, 1.238, 7.633], [2.785, 0.918, 10.159], [1.559, 6.012, 9.881], [10.641, 6.631, 10.941], [6.713, 7.868, 2.074], [8.053, 10.233, 3.193], [10.274, 4.169, 4.605], [5.421, 2.865, 2.549], [9.034, 5.232, 9.222], [1.023, 3.31, 5.638], [6.648, 5.722, 0.081], [7.442, 11.283, 0.489], [8.971, 5.782, 6.482], [5.509, 10.327, 8.367], [8.855, 4.399, 0.302], [2.414, 9.875, 2.889], [3.519, 3.917, 6.368], [1.484, 8.339, 1.002], [9.057, 2.024, 0.193], [9.141, 11.134, 5.522], [3.763, 8.111, 8.929], [6.697, 10.645, 5.875], [8.173, 1.981, 5.762], [10.329, 8.784, 6.358], [0.196, 7.306, 3.748]], "Si": [[2.57, 3.431, 5.123], [3.702, 0.19, 11.276], [11.224, 4.348, 5.913], [9.965, 9.35, 7.851], [3.277, 6.14, 3.975], [6.41, 5.576, 4.075], [8.912, 0.388, 0.164], [9.804, 3.111, 3.46], [10.2, 3.263, 0.475], [2.496, 0.581, 8.584]], "Te": [[5.041, 7.187, 10.085], [6.749, 2.348, 4.55], [7.069, 3.661, 11.429], [2.017, 8.783, 9.182], [1.021, 7.62, 5.66], [7.527, 7.163, 6.705], [3.832, 2.914, 1.681], [10.862, 0.776, 9.097], [0.46, 6.932, 1.931], [5.149, 9.816, 6.586], [2.951, 11.436, 4.014], [11.454, 0.532, 4.902], [4.521, 2.953, 7.667], [0.416, 0.251, 0.932], [10.06, 8.482, 10.934], [9.305, 9.493, 4.588], [11.026, 5.475, 9.435], [6.535, 10.509, 10.167], [8.433, 4.357, 7.656], [2.773, 4.598, 10.386], [7.911, 6.535, 1.301], [7.998, 0.382, 7.061], [3.3, 8.706, 1.559], [6.345, 9.724, 2.521]]}}, "run_times": ["melt and quench on the learned potential PET-MAD-S 1.6 (with VASP's single points, to correct its pressure), 6 runs (99 to 102 atoms): 5,722 to 9,809 s each on 4 vCPUs (AMD EPYC).", "r²SCAN+rVV10 relaxation in VASP, 6 runs (99 to 102 atoms): 476 to 3,036 s each on 16 vCPUs (AMD EPYC, Intel Xeon).", "r²SCAN response to a field in VASP, 4 runs (99 to 102 atoms): 1,320 to 1,912 s each on 16 vCPUs (AMD EPYC, Intel Xeon).", "r²SCAN+rVV10 force constants in VASP, 4 runs (99 to 102 atoms): 590 to 1,012 s each on 16 vCPUs (AMD EPYC).", "r²SCAN+rVV10 elastic constants in VASP, 6 runs (99 to 102 atoms): 828 to 1,438 s each on 16 vCPUs (AMD EPYC, Intel Xeon).", "HSE06 levels in VASP, 4 runs (99 to 102 atoms): 175 to 309 s each on 16 vCPUs (AMD EPYC).", "r²SCAN optical spectrum in VASP, 4 runs (99 to 102 atoms): 562 to 700 s each on 16 vCPUs (AMD EPYC, Intel Xeon)."]}